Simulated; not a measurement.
{"material": "amorphous Hf₀.₅Y₀.₅O₁.₀₇N₀.₄₆ on GaN", "family": "amorphous insulators on GaN and silicon carbide", "design": {"channel": "GaN", "host": "Y", "guest": "Hf", "share": 0.5, "nitrogen": 0.3}, "what": "one periodic stack of amorphous Hf₀.₅Y₀.₅O₁.₀₇N₀.₄₆ and GaN(0001), with two interfaces", "formula": "Ga120Hf21Y21H18N141O51", "method": "Quenched from the melt with the learned potential PET-MAD, and partly relaxed in r²SCAN with the channel's inner planes held. The barriers use this stack's line-up, HSE06 edges for the channel, and dielectric-dependent PBE0 edges for the vibrating glass. The channel is two mirrored halves, whose backs are capped with hydrogen and face each other across a gap.", "check_against_measurements": {"summary": "Barriers for holes were compared with 18 photoemission values from three groups, mostly of simple oxides on GaN. A change of insulator within one group's values was 0.63 eV off, against 1.03 eV for predicting no change, but among the metal oxides alone it was hardly better than predicting no change. Barriers for electrons failed the same check (1.6 eV off, no better than no change), and oxynitrides, the interface's own dipole and the other properties are unchecked.", "properties": {"barrier for holes": {"bar": "missed, with an error in a change of 0.63 eV, where 0.5 was allowed and predicting no change gives 1.03", "least_change_taken_as_resolved": "0.65 eV"}}, "failed": {"barrier for electrons": "an error in a change of 1.63 eV, against a bar of 0.50 and 1.60 for predicting no change"}}, "known_limit": "Against 12 measured cases on GaN and SiC, ten of this method's conduction edges were within about 0.8 eV, as often high as low. MgO's was about 3 eV too low, and that of an oxide of Al and Ti 1.5 eV too high. So a change in the barrier for electrons between insulators was no better than predicting none.", "caveats": ["By our own rule, a cell is partly crystallised if its cations' strongest Bragg peak is over half a perfect crystal's. Glassy ones have 0.15 to 0.4 of it, and some lie between.", "The hybrid's gaps of these glasses can miss those of real films by about 2 eV either way. Silica's is 9.9 eV against a measured 8.9 (Afanas'ev and Stesmans, 2000), and MgO's barriers on GaN are 2.3 eV for holes and 0.1 for electrons, against a measured 1.2 and 2.8 (Supardan and colleagues, 2019)."], "against_photoemission": "This very pair wasn't compared. In the check's HfO₂ on GaN, the barrier for holes is 0.31 eV above the median of 2 series of measurements (whose values span 1.3 eV). Nitrogen moves the valence edge, and this design may miss by another amount.", "quench_ps": 13.8, "partly_crystallised": false, "strongest_bragg_peak_of_the_cations": 0.328, "barriers_ev": {"electrons": 1.481, "holes": -0.456}, "r2scan_gap_at_one_k_point_ev": 1.316, "largest_force_left_ev_angstrom": 0.036, "structure_from_learned_potential": {"lattice_angstrom": [[9.567, 5.524, 0.0], [-9.567, 5.524, 0.0], [0.0, 0.0, 46.532]], "sites_fractional": [["Ga", 0.9985, 0.4943, 0.6033], ["Ga", 0.1694, 0.8378, 0.6055], ["Ga", 0.9984, 0.0044, 0.593], ["Ga", 0.1702, 0.3416, 0.6012], ["Ga", 0.3308, 0.6693, 0.6027], ["Ga", 0.333, 0.1661, 0.6015], ["Ga", 0.5046, 0.5062, 0.6079], ["Ga", 0.6624, 0.8363, 0.6067], ["Ga", 0.4965, 0.0027, 0.6045], ["Ga", 0.666, 0.3341, 0.5954], ["Ga", 0.8335, 0.6713, 0.6028], ["Ga", 0.8338, 0.1659, 0.6026], ["N", 0.1613, 0.6674, 0.5895], ["N", 0.3329, 0.0014, 0.5886], ["N", 0.1686, 0.1715, 0.5882], ["N", 0.3405, 0.5056, 0.5895], ["N", 0.4997, 0.8384, 0.5901], ["N", 0.4995, 0.3379, 0.5897], ["N", 0.6655, 0.6706, 0.5909], ["N", 0.8268, 0.9953, 0.5879], ["N", 0.6655, 0.1668, 0.5889], ["N", 0.8339, 0.503, 0.5896], ["N", 0.0018, 0.8365, 0.5889], ["N", 0.9999, 0.3318, 0.5877], ["Ga", 0.1664, 0.667, 0.5477], ["Ga", 0.3334, 0.9991, 0.5472], ["Ga", 0.1689, 0.1694, 0.5456], ["Ga", 0.3356, 0.5019, 0.5476], ["Ga", 0.5002, 0.834, 0.548], ["Ga", 0.4986, 0.3351, 0.5467], ["Ga", 0.6654, 0.6673, 0.5485], ["Ga", 0.8294, 0.9985, 0.5459], ["Ga", 0.6658, 0.1645, 0.5465], ["Ga", 0.8355, 0.502, 0.5465], ["Ga", 0.001, 0.8315, 0.5463], ["Ga", 0.0, 0.3334, 0.5466], ["N", 0.0, 0.5, 0.5334], ["N", 0.1667, 0.8333, 0.5334], ["N", 0.0, 0.0, 0.5334], ["N", 0.1667, 0.3333, 0.5334], ["N", 0.3333, 0.6667, 0.5334], ["N", 0.3333, 0.1667, 0.5334], ["N", 0.5, 0.5, 0.5334], ["N", 0.6667, 0.8333, 0.5334], ["N", 0.5, 0.0, 0.5334], ["N", 0.6667, 0.3333, 0.5334], ["N", 0.8333, 0.6667, 0.5334], ["N", 0.8333, 0.1667, 0.5334], ["Ga", 0.0, 0.5, 0.4913], ["Ga", 0.1667, 0.8333, 0.4913], ["Ga", 0.0, 0.0, 0.4913], ["Ga", 0.1667, 0.3333, 0.4913], ["Ga", 0.3333, 0.6667, 0.4913], ["Ga", 0.3333, 0.1667, 0.4913], ["Ga", 0.5, 0.5, 0.4913], ["Ga", 0.6667, 0.8333, 0.4913], ["Ga", 0.5, 0.0, 0.4913], ["Ga", 0.6667, 0.3333, 0.4913], ["Ga", 0.8333, 0.6667, 0.4913], ["Ga", 0.8333, 0.1667, 0.4913], ["N", 0.1667, 0.6667, 0.4776], ["N", 0.3333, 1.0, 0.4776], ["N", 0.1667, 0.1667, 0.4776], ["N", 0.3333, 0.5, 0.4776], ["N", 0.5, 0.8333, 0.4776], ["N", 0.5, 0.3333, 0.4776], ["N", 0.6667, 0.6667, 0.4776], ["N", 0.8333, 1.0, 0.4776], ["N", 0.6667, 0.1667, 0.4776], ["N", 0.8333, 0.5, 0.4776], ["N", 0.0, 0.8333, 0.4776], ["N", 1.0, 0.3333, 0.4776], ["Ga", 0.1667, 0.6667, 0.4355], ["Ga", 0.3333, 1.0, 0.4355], ["Ga", 0.1667, 0.1667, 0.4355], ["Ga", 0.3333, 0.5, 0.4355], ["Ga", 0.5, 0.8333, 0.4355], ["Ga", 0.5, 0.3333, 0.4355], ["Ga", 0.6667, 0.6667, 0.4355], ["Ga", 0.8333, 1.0, 0.4355], ["Ga", 0.6667, 0.1667, 0.4355], ["Ga", 0.8333, 0.5, 0.4355], ["Ga", 0.0, 0.8333, 0.4355], ["Ga", 1.0, 0.3333, 0.4355], ["N", 0.0, 0.5, 0.4218], ["N", 0.1667, 0.8333, 0.4218], ["N", 0.0, 0.0, 0.4218], ["N", 0.1667, 0.3333, 0.4218], ["N", 0.3333, 0.6667, 0.4218], ["N", 0.3333, 0.1667, 0.4218], ["N", 0.5, 0.5, 0.4218], ["N", 0.6667, 0.8333, 0.4218], ["N", 0.5, 0.0, 0.4218], ["N", 0.6667, 0.3333, 0.4218], ["N", 0.8333, 0.6667, 0.4218], ["N", 0.8333, 0.1667, 0.4218], ["Ga", 0.0, 0.5, 0.3797], ["Ga", 0.1667, 0.8333, 0.3797], ["Ga", 0.0, 0.0, 0.3797], ["Ga", 0.1667, 0.3333, 0.3797], ["Ga", 0.3333, 0.6667, 0.3797], ["Ga", 0.3333, 0.1667, 0.3797], ["Ga", 0.5, 0.5, 0.3797], ["Ga", 0.6667, 0.8333, 0.3797], ["Ga", 0.5, 0.0, 0.3797], ["Ga", 0.6667, 0.3333, 0.3797], ["Ga", 0.8333, 0.6667, 0.3797], ["Ga", 0.8333, 0.1667, 0.3797], ["N", 0.1667, 0.6667, 0.366], ["N", 0.3333, 1.0, 0.366], ["N", 0.1667, 0.1667, 0.366], ["N", 0.3333, 0.5, 0.366], ["N", 0.5, 0.8333, 0.366], ["N", 0.5, 0.3333, 0.366], ["N", 0.6667, 0.6667, 0.366], ["N", 0.8333, 1.0, 0.366], ["N", 0.6667, 0.1667, 0.366], ["N", 0.8333, 0.5, 0.366], ["N", 0.0, 0.8333, 0.366], ["N", 1.0, 0.3333, 0.366], ["H", 0.3333, 1.0, 0.344], ["H", 0.1667, 0.1667, 0.344], ["H", 0.3333, 0.5, 0.344], ["H", 0.5, 0.8333, 0.344], ["H", 0.6667, 0.6667, 0.344], ["H", 0.6667, 0.1667, 0.344], ["H", 0.8333, 0.5, 0.344], ["H", 0.0, 0.8333, 0.344], ["H", 1.0, 0.3333, 0.344], ["Ga", 0.9932, 0.4928, 0.0084], ["Ga", 0.1599, 0.8278, 0.9998], ["Ga", 0.0014, 0.0073, 0.9989], ["Ga", 0.1661, 0.333, 0.9987], ["Ga", 0.3301, 0.6623, 0.0095], ["Ga", 0.3258, 0.1621, 0.9997], ["Ga", 0.4976, 0.5051, 0.9986], ["Ga", 0.6614, 0.8312, 0.9987], ["Ga", 0.4906, 0.994, 0.9978], ["Ga", 0.6597, 0.3313, 0.9967], ["Ga", 0.8297, 0.6671, 0.9987], ["Ga", 0.8261, 0.1628, 0.0017], ["N", 0.1611, 0.6623, 0.0148], ["N", 0.3265, 0.9925, 0.0141], ["N", 0.1632, 0.1677, 0.0148], ["N", 0.3297, 0.4966, 0.0156], ["N", 0.4967, 0.8317, 0.0141], ["N", 0.4969, 0.3354, 0.0123], ["N", 0.6655, 0.6675, 0.0133], ["N", 0.8278, 0.9962, 0.0136], ["N", 0.6575, 0.1634, 0.013], ["N", 0.8284, 0.4988, 0.013], ["N", 0.9971, 0.8345, 0.0125], ["N", 0.9962, 0.3287, 0.0149], ["Ga", 0.1659, 0.6681, 0.0581], ["Ga", 0.3332, 0.9998, 0.0555], ["Ga", 0.1663, 0.1661, 0.0558], ["Ga", 0.3332, 0.4967, 0.0572], ["Ga", 0.5029, 0.8364, 0.0566], ["Ga", 0.4995, 0.3333, 0.0546], ["Ga", 0.6662, 0.6668, 0.0553], ["Ga", 0.8332, 0.999, 0.0555], ["Ga", 0.6649, 0.1667, 0.0551], ["Ga", 0.8297, 0.4996, 0.0562], ["Ga", 0.9995, 0.8344, 0.0551], ["Ga", 0.0003, 0.3305, 0.057], ["N", 0.0, 0.5, 0.0696], ["N", 0.1667, 0.8333, 0.0696], ["N", 0.0, 0.0, 0.0696], ["N", 0.1667, 0.3333, 0.0696], ["N", 0.3333, 0.6667, 0.0696], ["N", 0.3333, 0.1667, 0.0696], ["N", 0.5, 0.5, 0.0696], ["N", 0.6667, 0.8333, 0.0696], ["N", 0.5, 0.0, 0.0696], ["N", 0.6667, 0.3333, 0.0696], ["N", 0.8333, 0.6667, 0.0696], ["N", 0.8333, 0.1667, 0.0696], ["Ga", 0.0, 0.5, 0.1116], ["Ga", 0.1667, 0.8333, 0.1116], ["Ga", 0.0, 0.0, 0.1116], ["Ga", 0.1667, 0.3333, 0.1116], ["Ga", 0.3333, 0.6667, 0.1116], ["Ga", 0.3333, 0.1667, 0.1116], ["Ga", 0.5, 0.5, 0.1116], ["Ga", 0.6667, 0.8333, 0.1116], ["Ga", 0.5, 0.0, 0.1116], ["Ga", 0.6667, 0.3333, 0.1116], ["Ga", 0.8333, 0.6667, 0.1116], ["Ga", 0.8333, 0.1667, 0.1116], ["N", 0.1667, 0.6667, 0.1254], ["N", 0.3333, 1.0, 0.1254], ["N", 0.1667, 0.1667, 0.1254], ["N", 0.3333, 0.5, 0.1254], ["N", 0.5, 0.8333, 0.1254], ["N", 0.5, 0.3333, 0.1254], ["N", 0.6667, 0.6667, 0.1254], ["N", 0.8333, 1.0, 0.1254], ["N", 0.6667, 0.1667, 0.1254], ["N", 0.8333, 0.5, 0.1254], ["N", 0.0, 0.8333, 0.1254], ["N", 1.0, 0.3333, 0.1254], ["Ga", 0.1667, 0.6667, 0.1674], ["Ga", 0.3333, 1.0, 0.1674], ["Ga", 0.1667, 0.1667, 0.1674], ["Ga", 0.3333, 0.5, 0.1674], ["Ga", 0.5, 0.8333, 0.1674], ["Ga", 0.5, 0.3333, 0.1674], ["Ga", 0.6667, 0.6667, 0.1674], ["Ga", 0.8333, 1.0, 0.1674], ["Ga", 0.6667, 0.1667, 0.1674], ["Ga", 0.8333, 0.5, 0.1674], ["Ga", 0.0, 0.8333, 0.1674], ["Ga", 1.0, 0.3333, 0.1674], ["N", 0.0, 0.5, 0.1812], ["N", 0.1667, 0.8333, 0.1812], ["N", 0.0, 0.0, 0.1812], ["N", 0.1667, 0.3333, 0.1812], ["N", 0.3333, 0.6667, 0.1812], ["N", 0.3333, 0.1667, 0.1812], ["N", 0.5, 0.5, 0.1812], ["N", 0.6667, 0.8333, 0.1812], ["N", 0.5, 0.0, 0.1812], ["N", 0.6667, 0.3333, 0.1812], ["N", 0.8333, 0.6667, 0.1812], ["N", 0.8333, 0.1667, 0.1812], ["Ga", 0.0, 0.5, 0.2233], ["Ga", 0.1667, 0.8333, 0.2233], ["Ga", 0.0, 0.0, 0.2233], ["Ga", 0.1667, 0.3333, 0.2233], ["Ga", 0.3333, 0.6667, 0.2233], ["Ga", 0.3333, 0.1667, 0.2233], ["Ga", 0.5, 0.5, 0.2233], ["Ga", 0.6667, 0.8333, 0.2233], ["Ga", 0.5, 0.0, 0.2233], ["Ga", 0.6667, 0.3333, 0.2233], ["Ga", 0.8333, 0.6667, 0.2233], ["Ga", 0.8333, 0.1667, 0.2233], ["N", 0.1667, 0.6667, 0.237], ["N", 0.3333, 1.0, 0.237], ["N", 0.1667, 0.1667, 0.237], ["N", 0.3333, 0.5, 0.237], ["N", 0.5, 0.8333, 0.237], ["N", 0.5, 0.3333, 0.237], ["N", 0.6667, 0.6667, 0.237], ["N", 0.8333, 1.0, 0.237], ["N", 0.6667, 0.1667, 0.237], ["N", 0.8333, 0.5, 0.237], ["N", 0.0, 0.8333, 0.237], ["N", 1.0, 0.3333, 0.237], ["H", 0.3333, 1.0, 0.2589], ["H", 0.1667, 0.1667, 0.2589], ["H", 0.3333, 0.5, 0.2589], ["H", 0.5, 0.8333, 0.2589], ["H", 0.6667, 0.6667, 0.2589], ["H", 0.6667, 0.1667, 0.2589], ["H", 0.8333, 0.5, 0.2589], ["H", 0.0, 0.8333, 0.2589], ["H", 1.0, 0.3333, 0.2589], ["O", 0.35, 0.1058, 0.8253], ["Hf", 0.303, 0.9754, 0.9421], ["Y", 0.3501, 0.3429, 0.938], ["O", 0.297, 0.6825, 0.6987], ["Y", 0.6534, 0.152, 0.9383], ["O", 0.6718, 0.3328, 0.9575], ["O", 0.8944, 0.5741, 0.8823], ["Hf", 0.3984, 0.8385, 0.728], ["O", 0.1824, 0.348, 0.6408], ["O", 0.0618, 0.4418, 0.6944], ["O", 0.6768, 0.3743, 0.6969], ["O", 0.0032, 0.4536, 0.7485], ["Hf", 0.0101, 0.7861, 0.7242], ["O", 0.9849, 0.0263, 0.9595], ["Y", 0.5188, 0.5478, 0.8636], ["N", 0.3658, 0.218, 0.6986], ["O", 0.3359, 0.4639, 0.6976], ["Hf", 0.8276, 0.3187, 0.782], ["Y", 0.3784, 0.3115, 0.8171], ["O", 0.9903, 0.4609, 0.6421], ["O", 0.6424, 0.8272, 0.9588], ["O", 0.9853, 0.3706, 0.9145], ["Hf", 0.8667, 0.3983, 0.7131], ["Y", 0.6641, 0.9537, 0.8008], ["O", 0.7138, 0.7403, 0.8847], ["N", 0.6701, 0.7661, 0.7763], ["Y", 0.1314, 0.6489, 0.6663], ["Hf", 0.1601, 0.1232, 0.7134], ["O", 0.8519, 0.6921, 0.642], ["O", 0.9846, 0.2858, 0.7933], ["O", 0.2071, 0.8369, 0.8511], ["Hf", 0.1875, 0.4281, 0.8848], ["O", 0.4854, 0.9634, 0.8332], ["O", 0.5613, 0.5216, 0.8134], ["O", 0.2861, 0.406, 0.789], ["N", 0.1421, 0.9421, 0.6964], ["Y", 0.758, 0.8769, 0.7363], ["O", 0.2196, 0.8891, 0.7912], ["O", 0.1926, 0.7908, 0.7356], ["O", 0.0068, 0.9835, 0.7442], ["O", 0.4891, 0.0258, 0.6441], ["Hf", 0.9924, 0.2062, 0.9369], ["N", 0.0575, 0.9909, 0.8631], ["O", 0.5097, 0.7326, 0.8364], ["O", 0.7227, 0.3081, 0.7459], ["N", 0.2869, 0.407, 0.8492], ["O", 0.8853, 0.4892, 0.8049], ["Hf", 0.024, 0.1465, 0.7718], ["Hf", 0.3619, 0.774, 0.8548], ["N", 0.8309, 0.1382, 0.6411], ["Hf", 0.3301, 0.3311, 0.6653], ["N", 0.0091, 0.3244, 0.854], ["Hf", 0.1563, 0.4168, 0.8182], ["Y", 0.9746, 0.6423, 0.9316], ["Y", 0.9922, 0.9071, 0.6618], ["N", 0.318, 0.0684, 0.9032], ["O", 0.1532, 0.7826, 0.96], ["Y", 0.7254, 0.5709, 0.6763], ["Y", 0.4479, 0.7184, 0.934], ["O", 0.8188, 0.0628, 0.7648], ["Hf", 0.2041, 0.4785, 0.7251], ["Hf", 0.5206, 0.2142, 0.7231], ["N", 0.8813, 0.0403, 0.9051], ["Y", 0.1212, 0.6632, 0.7743], ["N", 0.4658, 0.8308, 0.8937], ["Hf", 0.9975, 0.1262, 0.8471], ["Hf", 0.33, 0.0269, 0.67], ["O", 0.435, 0.1712, 0.7634], ["Hf", 0.1317, 0.9402, 0.8245], ["Y", 0.4618, 0.6718, 0.6713], ["O", 0.8306, 0.1745, 0.9622], ["O", 0.1869, 0.6069, 0.8777], ["Y", 0.7765, 0.6482, 0.7953], ["N", 0.1689, 0.8606, 0.6454], ["N", 0.5118, 0.4998, 0.6495], ["O", 0.5107, 0.342, 0.8608], ["O", 0.8331, 0.7763, 0.7012], ["N", 0.4657, 0.0261, 0.7049], ["N", 0.4718, 0.9676, 0.9573], ["Hf", 0.4296, 0.0353, 0.7929], ["O", 0.3104, 0.6342, 0.7535], ["O", 0.4777, 0.9059, 0.7697], ["Y", 0.0417, 0.6192, 0.8429], ["O", 0.3861, 0.5259, 0.9043], ["O", 0.5781, 0.8432, 0.7082], ["N", 0.1681, 0.3387, 0.9594], ["O", 0.8019, 0.0067, 0.8375], ["Y", 0.6537, 0.0284, 0.6717], ["Y", 0.6847, 0.9458, 0.8782], ["N", 0.0023, 0.8316, 0.9124], ["N", 0.3055, 0.1373, 0.9604], ["O", 0.6406, 0.8377, 0.6463], ["O", 0.3299, 0.1719, 0.6412], ["O", 0.1626, 0.2464, 0.9057], ["N", 0.0955, 0.1117, 0.81], ["O", 0.3146, 0.6693, 0.6416], ["O", 0.839, 0.6725, 0.9592], ["O", 0.477, 0.5366, 0.9608], ["O", 0.1408, 0.2742, 0.7394], ["Hf", 0.9907, 0.2713, 0.6643], ["O", 0.8252, 0.2146, 0.6959], ["Y", 0.4625, 0.1259, 0.8668], ["Y", 0.4479, 0.6309, 0.7918], ["Y", 0.8539, 0.3455, 0.8797], ["N", 0.0699, 0.1432, 0.679], ["O", 0.9427, 0.6073, 0.6986], ["O", 0.9289, 0.6866, 0.7611], ["Y", 0.8247, 0.8506, 0.936], ["Hf", 0.123, 0.0421, 0.903], ["N", 0.2149, 0.6184, 0.8155], ["Hf", 0.9013, 0.7714, 0.873], ["N", 0.9391, 0.7537, 0.8295], ["O", 0.6565, 0.1636, 0.7992], ["O", 0.6636, 0.1567, 0.8893]]}, "structure_after_r2scan": {"lattice_angstrom": [[9.567, 5.524, 0.0], [-9.567, 5.524, 0.0], [0.0, 0.0, 46.532]], "sites_fractional": [["Ga", 0.0009, 0.4948, 0.604], ["Ga", 0.1732, 0.8385, 0.606], ["Ga", 0.9989, 0.0043, 0.5937], ["Ga", 0.1732, 0.3417, 0.6019], ["Ga", 0.3335, 0.6688, 0.6029], ["Ga", 0.3352, 0.1654, 0.6017], ["Ga", 0.5085, 0.5066, 0.6079], ["Ga", 0.6645, 0.8357, 0.6062], ["Ga", 0.4997, 0.0024, 0.6044], ["Ga", 0.6679, 0.3339, 0.5961], ["Ga", 0.8366, 0.6726, 0.6034], ["Ga", 0.8382, 0.1656, 0.6033], ["N", 0.164, 0.6672, 0.5897], ["N", 0.3364, 0.002, 0.5885], ["N", 0.1701, 0.1708, 0.5885], ["N", 0.343, 0.5052, 0.5894], ["N", 0.5013, 0.8378, 0.5898], ["N", 0.5014, 0.3371, 0.5895], ["N", 0.6688, 0.6707, 0.5905], ["N", 0.828, 0.9949, 0.5875], ["N", 0.6697, 0.1676, 0.5892], ["N", 0.8358, 0.5032, 0.5898], ["N", 0.0048, 0.8376, 0.589], ["N", 0.0033, 0.3327, 0.5881], ["Ga", 0.1667, 0.667, 0.5481], ["Ga", 0.3336, 0.9991, 0.5474], ["Ga", 0.1689, 0.1694, 0.5461], ["Ga", 0.3359, 0.5018, 0.5479], ["Ga", 0.5002, 0.8339, 0.5481], ["Ga", 0.499, 0.3351, 0.5471], ["Ga", 0.6658, 0.6673, 0.5486], ["Ga", 0.8295, 0.9984, 0.5461], ["Ga", 0.6664, 0.1646, 0.5469], ["Ga", 0.8358, 0.5021, 0.547], ["Ga", 0.0013, 0.8318, 0.5468], ["Ga", 0.0006, 0.3336, 0.5471], ["N", 0.0, 0.5, 0.5334], ["N", 0.1667, 0.8333, 0.5334], ["N", 0.0, 0.0, 0.5334], ["N", 0.1667, 0.3333, 0.5334], ["N", 0.3333, 0.6667, 0.5334], ["N", 0.3333, 0.1667, 0.5334], ["N", 0.5, 0.5, 0.5334], ["N", 0.6667, 0.8333, 0.5334], ["N", 0.5, 0.0, 0.5334], ["N", 0.6667, 0.3333, 0.5334], ["N", 0.8333, 0.6667, 0.5334], ["N", 0.8333, 0.1667, 0.5334], ["Ga", 0.0, 0.5, 0.4913], ["Ga", 0.1667, 0.8333, 0.4913], ["Ga", 0.0, 0.0, 0.4913], ["Ga", 0.1667, 0.3333, 0.4913], ["Ga", 0.3333, 0.6667, 0.4913], ["Ga", 0.3333, 0.1667, 0.4913], ["Ga", 0.5, 0.5, 0.4913], ["Ga", 0.6667, 0.8333, 0.4913], ["Ga", 0.5, 0.0, 0.4913], ["Ga", 0.6667, 0.3333, 0.4913], ["Ga", 0.8333, 0.6667, 0.4913], ["Ga", 0.8333, 0.1667, 0.4913], ["N", 0.1667, 0.6667, 0.4776], ["N", 0.3333, 1.0, 0.4776], ["N", 0.1667, 0.1667, 0.4776], ["N", 0.3333, 0.5, 0.4776], ["N", 0.5, 0.8333, 0.4776], ["N", 0.5, 0.3333, 0.4776], ["N", 0.6667, 0.6667, 0.4776], ["N", 0.8333, 1.0, 0.4776], ["N", 0.6667, 0.1667, 0.4776], ["N", 0.8333, 0.5, 0.4776], ["N", 0.0, 0.8333, 0.4776], ["N", 1.0, 0.3333, 0.4776], ["Ga", 0.1667, 0.6667, 0.4355], ["Ga", 0.3333, 1.0, 0.4355], ["Ga", 0.1667, 0.1667, 0.4355], ["Ga", 0.3333, 0.5, 0.4355], ["Ga", 0.5, 0.8333, 0.4355], ["Ga", 0.5, 0.3333, 0.4355], ["Ga", 0.6667, 0.6667, 0.4355], ["Ga", 0.8333, 1.0, 0.4355], ["Ga", 0.6667, 0.1667, 0.4355], ["Ga", 0.8333, 0.5, 0.4355], ["Ga", 0.0, 0.8333, 0.4355], ["Ga", 1.0, 0.3333, 0.4355], ["N", 0.0, 0.5, 0.4218], ["N", 0.1667, 0.8333, 0.4218], ["N", 0.0, 0.0, 0.4218], ["N", 0.1667, 0.3333, 0.4218], ["N", 0.3333, 0.6667, 0.4218], ["N", 0.3333, 0.1667, 0.4218], ["N", 0.5, 0.5, 0.4218], ["N", 0.6667, 0.8333, 0.4218], ["N", 0.5, 0.0, 0.4218], ["N", 0.6667, 0.3333, 0.4218], ["N", 0.8333, 0.6667, 0.4218], ["N", 0.8333, 0.1667, 0.4218], ["Ga", 0.0, 0.5, 0.3797], ["Ga", 0.1667, 0.8333, 0.3797], ["Ga", 0.0, 0.0, 0.3797], ["Ga", 0.1667, 0.3333, 0.3797], ["Ga", 0.3333, 0.6667, 0.3797], ["Ga", 0.3333, 0.1667, 0.3797], ["Ga", 0.5, 0.5, 0.3797], ["Ga", 0.6667, 0.8333, 0.3797], ["Ga", 0.5, 0.0, 0.3797], ["Ga", 0.6667, 0.3333, 0.3797], ["Ga", 0.8333, 0.6667, 0.3797], ["Ga", 0.8333, 0.1667, 0.3797], ["N", 0.1667, 0.6667, 0.366], ["N", 0.3333, 1.0, 0.366], ["N", 0.1667, 0.1667, 0.366], ["N", 0.3333, 0.5, 0.366], ["N", 0.5, 0.8333, 0.366], ["N", 0.5, 0.3333, 0.366], ["N", 0.6667, 0.6667, 0.366], ["N", 0.8333, 1.0, 0.366], ["N", 0.6667, 0.1667, 0.366], ["N", 0.8333, 0.5, 0.366], ["N", 0.0, 0.8333, 0.366], ["N", 1.0, 0.3333, 0.366], ["H", 0.3333, 1.0, 0.344], ["H", 0.1667, 0.1667, 0.344], ["H", 0.3333, 0.5, 0.344], ["H", 0.5, 0.8333, 0.344], ["H", 0.6667, 0.6667, 0.344], ["H", 0.6667, 0.1667, 0.344], ["H", 0.8333, 0.5, 0.344], ["H", 0.0, 0.8333, 0.344], ["H", 1.0, 0.3333, 0.344], ["Ga", 0.9953, 0.4924, 0.008], ["Ga", 0.1635, 0.8278, 0.9997], ["Ga", 0.0034, 0.008, 0.9988], ["Ga", 0.1691, 0.3345, 0.9977], ["Ga", 0.3323, 0.6628, 0.0082], ["Ga", 0.3267, 0.1607, 0.9994], ["Ga", 0.5011, 0.505, 0.9993], ["Ga", 0.6655, 0.8312, 0.998], ["Ga", 0.4969, 0.9969, 0.9972], ["Ga", 0.6613, 0.3315, 0.9973], ["Ga", 0.8333, 0.6675, 0.9982], ["Ga", 0.8283, 0.1618, 0.0016], ["N", 0.1632, 0.6619, 0.015], ["N", 0.3302, 0.9925, 0.0139], ["N", 0.1653, 0.169, 0.0146], ["N", 0.3321, 0.4976, 0.0154], ["N", 0.4998, 0.8318, 0.0135], ["N", 0.4977, 0.3341, 0.0127], ["N", 0.6696, 0.6683, 0.0134], ["N", 0.8299, 0.9956, 0.0138], ["N", 0.6619, 0.165, 0.0134], ["N", 0.8309, 0.4995, 0.0132], ["N", 0.0007, 0.8354, 0.0124], ["N", 0.9985, 0.3284, 0.0146], ["Ga", 0.1664, 0.6681, 0.0577], ["Ga", 0.3336, 0.9998, 0.0552], ["Ga", 0.1665, 0.1665, 0.0555], ["Ga", 0.3331, 0.4969, 0.0567], ["Ga", 0.5031, 0.8363, 0.056], ["Ga", 0.4993, 0.3331, 0.0546], ["Ga", 0.667, 0.6672, 0.0551], ["Ga", 0.8332, 0.9987, 0.0554], ["Ga", 0.6653, 0.1667, 0.055], ["Ga", 0.8299, 0.4998, 0.056], ["Ga", 0.9999, 0.8345, 0.0547], ["Ga", 0.0005, 0.3303, 0.0566], ["N", 0.0, 0.5, 0.0696], ["N", 0.1667, 0.8333, 0.0696], ["N", 0.0, 0.0, 0.0696], ["N", 0.1667, 0.3333, 0.0696], ["N", 0.3333, 0.6667, 0.0696], ["N", 0.3333, 0.1667, 0.0696], ["N", 0.5, 0.5, 0.0696], ["N", 0.6667, 0.8333, 0.0696], ["N", 0.5, 0.0, 0.0696], ["N", 0.6667, 0.3333, 0.0696], ["N", 0.8333, 0.6667, 0.0696], ["N", 0.8333, 0.1667, 0.0696], ["Ga", 0.0, 0.5, 0.1116], ["Ga", 0.1667, 0.8333, 0.1116], ["Ga", 0.0, 0.0, 0.1116], ["Ga", 0.1667, 0.3333, 0.1116], ["Ga", 0.3333, 0.6667, 0.1116], ["Ga", 0.3333, 0.1667, 0.1116], ["Ga", 0.5, 0.5, 0.1116], ["Ga", 0.6667, 0.8333, 0.1116], ["Ga", 0.5, 0.0, 0.1116], ["Ga", 0.6667, 0.3333, 0.1116], ["Ga", 0.8333, 0.6667, 0.1116], ["Ga", 0.8333, 0.1667, 0.1116], ["N", 0.1667, 0.6667, 0.1254], ["N", 0.3333, 1.0, 0.1254], ["N", 0.1667, 0.1667, 0.1254], ["N", 0.3333, 0.5, 0.1254], ["N", 0.5, 0.8333, 0.1254], ["N", 0.5, 0.3333, 0.1254], ["N", 0.6667, 0.6667, 0.1254], ["N", 0.8333, 1.0, 0.1254], ["N", 0.6667, 0.1667, 0.1254], ["N", 0.8333, 0.5, 0.1254], ["N", 0.0, 0.8333, 0.1254], ["N", 1.0, 0.3333, 0.1254], ["Ga", 0.1667, 0.6667, 0.1674], ["Ga", 0.3333, 1.0, 0.1674], ["Ga", 0.1667, 0.1667, 0.1674], ["Ga", 0.3333, 0.5, 0.1674], ["Ga", 0.5, 0.8333, 0.1674], ["Ga", 0.5, 0.3333, 0.1674], ["Ga", 0.6667, 0.6667, 0.1674], ["Ga", 0.8333, 1.0, 0.1674], ["Ga", 0.6667, 0.1667, 0.1674], ["Ga", 0.8333, 0.5, 0.1674], ["Ga", 0.0, 0.8333, 0.1674], ["Ga", 1.0, 0.3333, 0.1674], ["N", 0.0, 0.5, 0.1812], ["N", 0.1667, 0.8333, 0.1812], ["N", 0.0, 0.0, 0.1812], ["N", 0.1667, 0.3333, 0.1812], ["N", 0.3333, 0.6667, 0.1812], ["N", 0.3333, 0.1667, 0.1812], ["N", 0.5, 0.5, 0.1812], ["N", 0.6667, 0.8333, 0.1812], ["N", 0.5, 0.0, 0.1812], ["N", 0.6667, 0.3333, 0.1812], ["N", 0.8333, 0.6667, 0.1812], ["N", 0.8333, 0.1667, 0.1812], ["Ga", 0.0, 0.5, 0.2233], ["Ga", 0.1667, 0.8333, 0.2233], ["Ga", 0.0, 0.0, 0.2233], ["Ga", 0.1667, 0.3333, 0.2233], ["Ga", 0.3333, 0.6667, 0.2233], ["Ga", 0.3333, 0.1667, 0.2233], ["Ga", 0.5, 0.5, 0.2233], ["Ga", 0.6667, 0.8333, 0.2233], ["Ga", 0.5, 0.0, 0.2233], ["Ga", 0.6667, 0.3333, 0.2233], ["Ga", 0.8333, 0.6667, 0.2233], ["Ga", 0.8333, 0.1667, 0.2233], ["N", 0.1667, 0.6667, 0.237], ["N", 0.3333, 1.0, 0.237], ["N", 0.1667, 0.1667, 0.237], ["N", 0.3333, 0.5, 0.237], ["N", 0.5, 0.8333, 0.237], ["N", 0.5, 0.3333, 0.237], ["N", 0.6667, 0.6667, 0.237], ["N", 0.8333, 1.0, 0.237], ["N", 0.6667, 0.1667, 0.237], ["N", 0.8333, 0.5, 0.237], ["N", 0.0, 0.8333, 0.237], ["N", 1.0, 0.3333, 0.237], ["H", 0.3333, 1.0, 0.2589], ["H", 0.1667, 0.1667, 0.2589], ["H", 0.3333, 0.5, 0.2589], ["H", 0.5, 0.8333, 0.2589], ["H", 0.6667, 0.6667, 0.2589], ["H", 0.6667, 0.1667, 0.2589], ["H", 0.8333, 0.5, 0.2589], ["H", 0.0, 0.8333, 0.2589], ["H", 1.0, 0.3333, 0.2589], ["O", 0.371, 0.1094, 0.8248], ["Hf", 0.3147, 0.9765, 0.9424], ["Y", 0.3622, 0.3438, 0.9385], ["O", 0.3103, 0.6841, 0.6989], ["Y", 0.6701, 0.1687, 0.9369], ["O", 0.6723, 0.336, 0.9585], ["O", 0.9179, 0.5818, 0.8826], ["Hf", 0.4142, 0.84, 0.7282], ["O", 0.1925, 0.3485, 0.6412], ["O", 0.0767, 0.4423, 0.6941], ["O", 0.6934, 0.3768, 0.6966], ["O", 0.0217, 0.4539, 0.7482], ["Hf", 0.0271, 0.79, 0.7251], ["O", 0.9887, 0.0322, 0.9599], ["Y", 0.5516, 0.5545, 0.863], ["N", 0.3831, 0.2201, 0.6982], ["O", 0.3511, 0.4653, 0.6979], ["Hf", 0.8483, 0.3204, 0.7817], ["Y", 0.4046, 0.3173, 0.8171], ["O", 0.9955, 0.4633, 0.6424], ["O", 0.6548, 0.8244, 0.9583], ["O", 0.9491, 0.3603, 0.9194], ["Hf", 0.8821, 0.4008, 0.713], ["Y", 0.6821, 0.9544, 0.8014], ["O", 0.7414, 0.7473, 0.8846], ["N", 0.6926, 0.7697, 0.7755], ["Y", 0.1422, 0.6496, 0.667], ["Hf", 0.179, 0.1259, 0.7144], ["O", 0.8597, 0.6965, 0.6421], ["O", 0.0061, 0.2897, 0.7936], ["O", 0.2313, 0.8407, 0.8514], ["Hf", 0.2226, 0.4339, 0.8831], ["O", 0.507, 0.9664, 0.8334], ["O", 0.5866, 0.5273, 0.8133], ["O", 0.3088, 0.4083, 0.7889], ["N", 0.1568, 0.9446, 0.6965], ["Y", 0.7757, 0.8845, 0.7362], ["O", 0.2397, 0.8894, 0.7916], ["O", 0.2101, 0.7951, 0.7357], ["O", 0.0258, 0.9834, 0.745], ["O", 0.5019, 0.03, 0.6436], ["Hf", 0.9965, 0.2099, 0.9364], ["N", 0.0831, 0.9945, 0.8636], ["O", 0.5384, 0.7438, 0.8348], ["O", 0.7409, 0.3118, 0.7458], ["N", 0.3226, 0.4254, 0.8482], ["O", 0.9095, 0.4884, 0.8056], ["Hf", 0.0425, 0.1474, 0.7728], ["Hf", 0.3833, 0.7744, 0.8538], ["N", 0.8486, 0.1338, 0.6412], ["Hf", 0.3436, 0.3337, 0.6657], ["N", 0.0385, 0.329, 0.8554], ["Hf", 0.179, 0.4197, 0.818], ["Y", 0.9871, 0.6405, 0.9317], ["Y", 0.0042, 0.9112, 0.663], ["N", 0.3409, 0.0753, 0.904], ["O", 0.1664, 0.7804, 0.9606], ["Y", 0.7411, 0.5751, 0.6773], ["Y", 0.463, 0.7131, 0.9328], ["O", 0.8384, 0.0676, 0.7652], ["Hf", 0.2169, 0.478, 0.7257], ["Hf", 0.5379, 0.2151, 0.723], ["N", 0.9017, 0.0486, 0.9039], ["Y", 0.1412, 0.6663, 0.7747], ["N", 0.4866, 0.8257, 0.8929], ["Hf", 0.0145, 0.1264, 0.8487], ["Hf", 0.3435, 0.0304, 0.6701], ["O", 0.4529, 0.1706, 0.7629], ["Hf", 0.1536, 0.946, 0.8245], ["Y", 0.472, 0.6726, 0.6716], ["O", 0.8319, 0.1674, 0.9625], ["O", 0.2088, 0.6071, 0.879], ["Y", 0.7997, 0.6536, 0.7953], ["N", 0.1779, 0.8609, 0.6458], ["N", 0.5227, 0.501, 0.6491], ["O", 0.5358, 0.3451, 0.8598], ["O", 0.8492, 0.7807, 0.7015], ["N", 0.4806, 0.0277, 0.7043], ["N", 0.4885, 0.9806, 0.9569], ["Hf", 0.4499, 0.0371, 0.7929], ["O", 0.3266, 0.6347, 0.7534], ["O", 0.4957, 0.9058, 0.7695], ["Y", 0.0652, 0.6246, 0.8435], ["O", 0.4159, 0.5249, 0.9043], ["O", 0.5929, 0.8464, 0.7075], ["N", 0.1764, 0.3487, 0.9583], ["O", 0.8219, 0.0143, 0.8376], ["Y", 0.6646, 0.0284, 0.6719], ["Y", 0.7019, 0.9533, 0.8778], ["N", 0.0254, 0.8387, 0.9134], ["N", 0.3052, 0.1339, 0.9603], ["O", 0.6437, 0.8376, 0.6454], ["O", 0.3361, 0.172, 0.6411], ["O", 0.1763, 0.2519, 0.9057], ["N", 0.1142, 0.1157, 0.8113], ["O", 0.3225, 0.667, 0.6417], ["O", 0.8505, 0.6746, 0.959], ["O", 0.4851, 0.5344, 0.9616], ["O", 0.1589, 0.276, 0.7402], ["Hf", 0.004, 0.2685, 0.6654], ["O", 0.8371, 0.2151, 0.6957], ["Y", 0.479, 0.125, 0.8665], ["Y", 0.4702, 0.6339, 0.7915], ["Y", 0.8704, 0.3491, 0.8784], ["N", 0.0842, 0.1448, 0.6806], ["O", 0.9567, 0.6101, 0.6988], ["O", 0.9485, 0.6842, 0.7614], ["Y", 0.8405, 0.8548, 0.935], ["Hf", 0.1451, 0.0487, 0.9034], ["N", 0.2383, 0.6215, 0.816], ["Hf", 0.9279, 0.7778, 0.8733], ["N", 0.9623, 0.7573, 0.8297], ["O", 0.676, 0.1657, 0.7987], ["O", 0.6797, 0.1599, 0.8875]]}, "definitions": "The barrier for holes is the channel's valence edge less the insulator's, and that for electrons is the insulator's conduction edge less the channel's. By our own rule, the glass's valence edge passes over one filled level for every 20 anions, which in oxides usually puts it 0.2 to 0.7 eV under the highest, and with nitrogen can put it further. Its conduction edge passes over up to as many empty levels that are spread over fewer than ten atoms.", "run_times": ["r²SCAN and HSE06 on the channel's crystal (4 atoms): 11 s on 16 vCPUs (Intel Xeon).", "melt, quench and vibrations of the glass with PET-MAD, 6 runs (101 atoms): 1,711 to 2,421 s each on 4 vCPUs (AMD EPYC).", "r²SCAN relaxation of the glass in the DFT code, 6 runs (101 atoms): 161 to 929 s each on 16 vCPUs (AMD EPYC, Intel Xeon).", "levels of the glass in the DFT code, once with HSE06 and twice with dielectric-dependent PBE0, 6 runs (101 atoms): 604 to 1,437 s each on 16 vCPUs (AMD EPYC, Intel Xeon).", "melt and quench of the insulator on the channel with PET-MAD, 10 runs (282 atoms): 1,095 to 2,235 s each on 16 vCPUs (AMD EPYC, Intel Xeon).", "r²SCAN relaxation of the stack in the DFT code, 10 runs (372 atoms): 443 to 841 s each on 16 vCPUs (AMD EPYC, Intel Xeon)."]}